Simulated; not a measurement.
{"formula": "ZrTi2C2", "space_group": "R-3m", "property": "orbital make-up of the electronic states", "method": {"name": "r²SCAN, with Löwdin's projections of the states", "program": "our DFT code", "known_error": "In our tests on 61 crystals, our DFT code and VASP agreed within 0.05 eV on a centre and 1 point on a share nine times in ten, but another choice of orbitals often changes a share by 10 to 60% of itself, and typically moves a centre by 0.1 eV, or by 0.3 for an early metal's d and 0.7 for a metal's p."}, "notes": ["Our DFT code projects the states on free atoms' orbitals, made orthogonal by Löwdin's method, and our own script averages over energy, so counts and shares are approximate.", "A shell's centre is the mean energy of the middle 80% of its filled states, over all its element's atoms, and its marks are the means around their 10% and 90% points. Its count includes its share of the bonds, so a formally empty shell has one too.", "Energies are from the Fermi level, and states are counted down to −17 eV. A shell may have gaps between its marks, so its centre is a mean and needn't be a level. Weight in a distant band can pull a mark far out, and the centre too.", "Densities of states are of both spins, and are converged to about 5%, except beside narrow peaks and in dips. Those at the Fermi level are averaged over about 0.1 eV, so beside a steep edge they take in its tail.", "The rest of the states lies in shells that aren't named, such as most elements' outer s, or in no orbital, as between the atoms. Most metals' empty p shells aren't projected on, so their neighbours' counts and shares take in part of that weight."], "values": {"filled_shells": {"Zr 4d": {"electrons_per_atom": 2.9, "centre_eV": null, "lower_mark_eV": null, "upper_mark_eV": -0.7}, "Ti 3d": {"electrons_per_atom": 2.7, "centre_eV": -1.98, "lower_mark_eV": -5.7, "upper_mark_eV": -0.4}, "C 2p": {"electrons_per_atom": 3.3, "centre_eV": -3.12, "lower_mark_eV": -4.6, "upper_mark_eV": -2.0}}, "states_at_the_fermi_level_per_eV_per_atom": 0.58, "mean_states_per_eV_per_atom_in_ranges_from_the_fermi_level": {"−1.5 to 0 eV": 0.53, "−0.3 to 0 eV": 0.35, "0 to 0.3 eV": 0.72, "0 to 1.5 eV": 0.46}, "shares_at_the_fermi_level_percent": {"Ti 3d": 71, "Zr 4d": 11, "C 2p": 6, "the rest": 12}, "states_at_the_fermi_level_per_eV_per_atom_of_its_element": {"Zr 4d": 0.32, "Ti 3d": 1.02, "C 2p": 0.083}}, "structure": {"cell": {"a": 3.184, "c": 22.965}, "sites": [["Zr", "3a", 0, 0, 0], ["Ti", "6c", 0, 0, 0.2246], ["C", "6c", 0, 0, 0.3973]], "relaxed_in": "r²SCAN", "starting_structure": "a calculated one from the Alexandria database"}, "ground_state": {"method": "r²SCAN", "program": "our DFT code", "energy_above_hull_meV_per_atom": 96, "magnetic_order": "none"}, "notes_on_the_results": {"notes": ["Part of Zr 4d lies far down, among the s bands, which pull its lower mark down to −9.4 eV, and can pull its centre too, which comes out at −3.32 eV, so neither is given as a value.", "Within 1.5 eV of the Fermi level the density of states, per eV and atom and averaged over about 0.1 eV, is highest (0.82) at −0.65 eV. It stays above half of that from −1.18 to −0.33 eV. Within 1.5 eV of the Fermi level it is lowest (0.098) at the lower end of that range."]}, "run_times": {"this_property": ["Our DFT code, r²SCAN single point with density of states (5 atoms, 13×13×13 k-mesh, 24×24×24 k-mesh for the density of states): 17 s on 16 vCPUs (AMD EPYC)."]}}